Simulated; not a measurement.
{"defect": "a vacancy of Ti", "place": "4.1 Å inside the electrode from interface 1", "stack": "monoclinic HfO₂(001) between Ti₃AlC(001) electrodes", "series": ["A vacancy of Ti, in a stack of monoclinic HfO₂(001) between Ti₃AlC(001) electrodes, by its depth"], "model": "The clean cell has 276 atoms and an area of 132 Å², with sides of 11.5 and 11.6 Å. It repeats the electrode and the oxide with no vacuum, so it's a shorted capacitor with two interfaces, whose outer planes of metal are 18.8 Å apart. The electrode is 5 atomic planes of cubic antiperovskite Ti₃AlC(001), ending in its planes of Ti and Al, as a stand-in for TiAlC. It's strained by −1.7% and −3.0% in the plane, to fit the oxide, which has r²SCAN's lattice. The oxide has its exact formula, with no further oxygen for the electrode. From interface 1 to 2, its planes of 10 cations have 10, 20, 20, 20, 20, 20 and 10 O atoms before, between and after them. The learned potential PET-MAD annealed its faces from 2200 K, with springs that kept the electrode whole and the layers from mixing. r²SCAN took the lowest of 2 such stacks, tried 14 local disturbances on it (none of the last round lowered it by over 0.06 eV), and relaxed its atoms and period. It is one model, and a real interface has many structures.", "method": "Plane-wave PAW DFT, with waves that fade out about a cutoff of 510 eV and end at 561, a shifted 2×2×1 k-mesh and 0.2 eV of Gaussian smearing, extrapolated to none. The meta-GGA r²SCAN relaxed all the atoms. The screened hybrid HSE06, the meta-GGA LAK and the GGA PBEsol are single points on its structures. Each functional's last run had a search for lower electronic states, and a free spin unless a note says otherwise. A hybrid gives the oxide the widest gap of these, and is the least suited to the metal. The learned potential PET-MAD relaxed 19 starts at this site. r²SCAN relaxed 3 of the resulting forms. Before r²SCAN's lowest form was chosen, another learned potential relaxed 64 distortions of the best so far, and r²SCAN relaxed 1 of the new forms that it gave. The lattice is the clean stack's. Every formation energy includes r²SCAN's step to a 4×4×1 mesh, which is −0.02 eV. The oxide's band edges are its bulk's in the same functional, lined up by the potential at its inner atoms. The cell is neutral, so any charge on the defect comes from the electrodes, whose Fermi level sets it. Every value is for this cell's 7.5 × 10¹³ defects per cm², with no correction to a lone defect. Inside the oxide that density favours smaller charges, lowers a positive defect's levels and raises a negative one's. No value has vibrations or temperature.", "known_errors": "Against 10 measured barriers for electrons, in stacks with stoichiometric interfaces, HSE06 was 1.34 eV off on average (42% of their size), mostly too low. That failed our check, as it did no better between like cases than predicting no change. Against 8 measured barriers for electrons, in stacks with oxidised interfaces, HSE06 was 0.80 eV off on average (25% of their size), mostly too low. That failed our check, as it did no better between like cases than predicting no change. A defect's shift of the barrier had the measured sign in 9 of 9 cases in HSE06, as a median over sites, though 7 of those medians were under 0.1 eV. No formation energy or size of a shift was checked. Where this model's barriers differ from a real gate's, a defect inside the oxide can take another charge there, and its energy differs by about its charge times that. In r²SCAN, doubling the cell's area (at one k-point) lowered the formation energies of charged defects inside the oxide by 0.07 to 0.21 eV in HfO₂ (four cases, averaging 3.5% of their mean size) and by 0.4 to 0.5 eV in SiO₂ (three, 23%). It moved two in amorphous Al₂O₃ by −0.1 and +0.7 eV, the second of which had rebuilt the small cell's glass, and two at an interface by up to 0.06 eV. A harder search, from other random starts, agreed within 0.02 eV in 22 of 23 sampled cases, and lowered one O vacancy in a glass by 1.4 eV (23%). Both used only PET-MAD. Further starts from another learned potential lowered 5 of 50 cases by over 0.1 eV, by a median of 0.4 eV (19%) and up to 4.8, and the method says whether this case had those. No search annealed, so a lower form can still be missed, above all in a glass.", "notes": ["In PBEsol the oxide's inner atoms hold a little charge at the Fermi level, in the tails of the electrode's states or in states of their own.", "With a free spin HSE06 makes a false magnet of this electrode (0.12 μB on its average atom), so its values here have no spin.", "In LAK and r²SCAN the spins of far atoms differ from the clean stack's, which adds noise to that energy."], "conventions": "A formation energy exchanges atoms with hcp Ti. A solid element has its r²SCAN structure and no spin, and a hybrid's energy for a metal is a doubtful zero. Edges and peaks count from the Fermi level, and the near atoms' places from the defect, with z rising through the oxide from interface 1 to 2. The barrier runs from the Fermi level to the oxide's conduction edge. The bands' shift fades towards a far electrode because the two are shorted. The barrier's shift follows that of the bands back to the nearer interface, and a positive one raises the electrode's effective work function.", "the_site_in_the_clean_stack_in_r²SCAN": [{"atom": "Ti50", "bonds_angstrom": ["C 2.08", "C 2.11", "Al 2.78", "Al 2.79", "Al 2.95", "Al 2.99"], "bader_charge": 1.23}], "formation_energy_eV": {"HSE06": 3.37, "LAK": 2.98, "r²SCAN": 3.22, "PBEsol": 3.57}, "electron_barrier_of_the_clean_interface_eV": {"HSE06": 0.85, "LAK": 0.69, "r²SCAN": 0.57, "PBEsol": 0.41}, "shift_of_that_barrier_eV": {"HSE06": 0.01, "LAK": 0.01, "r²SCAN": 0.01, "PBEsol": 0.01}, "agreement_of_the_functionals": {"formation_energy": "the same sign in all, with a spread of 0.59 eV, or 18% of its mean size", "shift_of_the_barrier": "within 0.02 eV of zero in all, with a spread of 0.00 eV"}, "relaxed_structure": {"r²SCAN": {"bonds_angstrom": {"C33": {"Ti32": 2.0, "Ti39": 2.01, "Ti34": 2.02, "Ti31": 2.03, "Ti10": 2.11}, "C73": {"Ti79": 2.0, "Ti72": 2.02, "Ti74": 2.03, "Ti71": 2.04, "Ti90": 2.17}, "Al51": {"Ti52": 2.78, "Ti46": 2.79, "Ti44": 2.81, "Ti32": 2.83, "Ti72": 2.88, "Ti75": 2.92, "Ti34": 2.93, "Ti74": 2.97, "Ti25": 3.01, "Ti65": 3.03, "Ti35": 3.05}, "Al56": {"Ti79": 2.83, "Ti42": 2.83, "Ti39": 2.84, "Ti55": 2.85, "Ti20": 2.85, "Ti52": 2.88, "Ti60": 2.88, "Ti74": 2.94, "Ti34": 2.97, "Ti19": 3.0, "Ti59": 3.03}, "Al49": {"Ti22": 2.79, "Ti71": 2.8, "Ti31": 2.83, "Ti62": 2.86, "Ti42": 2.88, "Ti72": 2.93, "Ti32": 2.93, "Ti48": 2.94, "Ti69": 2.97, "Ti44": 3.01, "Ti29": 3.01}, "Al54": {"Ti78": 2.81, "Ti31": 2.83, "Ti71": 2.85, "Ti39": 2.88, "Ti38": 2.89, "Ti37": 2.92, "Ti48": 2.94, "Ti46": 2.94, "Ti77": 2.95, "Ti79": 2.97, "Ti55": 2.97}}, "distances_across_the_vacancy_angstrom": {"C33–Al54": {"now": 3.53, "clean": 3.51}, "C33–Al51": {"now": 3.48, "clean": 3.53}, "C33–Al56": {"now": 3.47, "clean": 3.53}, "C33–Al49": {"now": 3.55, "clean": 3.54}, "C73–Al49": {"now": 3.6, "clean": 3.56}, "C73–Al56": {"now": 3.53, "clean": 3.56}}, "largest_move_of_a_host_atom_angstrom": {"within 5 Å": 0.14, "beyond": 0.06}, "near_atoms_angstrom": {"C33": [0.07, 0.11, -2.02], "C73": [0.07, 0.12, 2.1], "Al56": [-2.76, 0.11, -0.01], "Al51": [0.04, -2.77, -0.05], "Ti72": [1.46, -1.34, 2.01], "Ti32": [1.46, -1.33, -2.03], "Ti74": [-1.35, -1.32, 2.13], "Ti79": [-1.36, 1.52, 2.0], "Ti39": [-1.35, 1.53, -2.02], "Ti71": [1.51, 1.55, 1.91], "Ti34": [-1.34, -1.32, -2.19], "Ti31": [1.54, 1.52, -1.98], "Al49": [2.99, 0.13, 0.0], "Al54": [0.12, 3.05, -0.07], "Ti52": [-2.74, -2.77, -0.04], "Ti44": [2.84, -2.88, 0.0], "Ti55": [-2.85, 2.95, -0.06], "Ti10": [0.12, 0.31, -4.12], "Ti90": [0.19, 0.38, 4.25], "Ti48": [3.06, 3.07, -0.07], "Ti60": [-4.18, -1.29, 2.07], "Ti20": [-4.2, -1.3, -2.03], "Ti75": [-1.36, -4.17, 2.09], "Ti22": [4.37, -1.32, -1.95], "Ti65": [1.46, -4.22, 2.2], "Ti25": [1.44, -4.18, -2.31], "Ti19": [-4.19, 1.54, -2.23], "Ti35": [-1.39, -4.18, -2.34], "Ti59": [-4.2, 1.56, 2.22], "Ti62": [4.39, -1.34, 2.03], "Ti78": [-1.33, 4.47, 1.87], "Ti38": [-1.34, 4.48, -2.11], "Ti77": [1.59, 4.49, 2.03], "Ti69": [4.45, 1.6, 2.13], "Ti29": [4.44, 1.59, -2.19], "Ti37": [1.57, 4.47, -2.17], "Ti46": [0.06, -5.56, -0.11], "Ti42": [-5.59, 0.2, 0.03]}}}, "other_minima_without_the_electronic_search": {"r²SCAN": [{"eV_higher": 0.38}, {"eV_higher": 1.41}, {"eV_higher": 1.45}]}, "electrons": {"HSE06": {"oxide_edges_nearest_the_defect_in_the_clean_stack_eV": {"valence": -4.83, "conduction": 0.85}, "bader_charges": {"C33": -2.11, "C73": -2.08, "Al51": -1.09, "Al56": -1.17, "Al49": -1.15, "Al54": -1.13}, "their_changes_from_the_clean_stack": {"C33": 0.33, "C73": 0.29, "Al51": 0.13, "Al56": 0.11, "Al49": 0.03, "Al54": 0.03}, "shift_of_the_oxide's_bands_eV_by_distance_from_that_interface": {"4 Å": 0.01, "7 Å": 0.01, "9 Å": 0.0, "12 Å": 0.0, "15 Å": 0.0}}, "LAK": {"oxide_edges_nearest_the_defect_in_the_clean_stack_eV": {"valence": -4.11, "conduction": 0.69}, "bader_charges": {"C33": -2.19, "C73": -2.15, "Al51": -1.42, "Al56": -1.49, "Al49": -1.44, "Al54": -1.42}, "their_changes_from_the_clean_stack": {"C33": 0.35, "C73": 0.32, "Al51": 0.13, "Al56": 0.12, "Al49": 0.04, "Al54": 0.03}, "spin_on_the_near_atoms_muB": 0.05, "shift_of_the_oxide's_bands_eV_by_distance_from_that_interface": {"4 Å": 0.01, "7 Å": 0.01, "9 Å": 0.0, "12 Å": 0.0, "15 Å": 0.0}}, "r²SCAN": {"oxide_edges_nearest_the_defect_in_the_clean_stack_eV": {"valence": -4.02, "conduction": 0.57}, "bader_charges": {"C33": -2.05, "C73": -2.02, "Al51": -1.19, "Al56": -1.24, "Al49": -1.22, "Al54": -1.21}, "their_changes_from_the_clean_stack": {"C33": 0.3, "C73": 0.27, "Al51": 0.14, "Al56": 0.13, "Al49": 0.05, "Al54": 0.04}, "spin_on_the_near_atoms_muB": 0.06, "shift_of_the_oxide's_bands_eV_by_distance_from_that_interface": {"4 Å": 0.01, "7 Å": 0.01, "9 Å": 0.0, "12 Å": 0.0, "15 Å": 0.0}}, "PBEsol": {"oxide_edges_nearest_the_defect_in_the_clean_stack_eV": {"valence": -3.56, "conduction": 0.41}, "bader_charges": {"C33": -1.91, "C73": -1.89, "Al51": -0.9, "Al56": -0.94, "Al49": -0.93, "Al54": -0.93}, "their_changes_from_the_clean_stack": {"C33": 0.28, "C73": 0.25, "Al51": 0.11, "Al56": 0.1, "Al49": 0.03, "Al54": 0.02}, "spin_on_the_near_atoms_muB": 0.01, "shift_of_the_oxide's_bands_eV_by_distance_from_that_interface": {"4 Å": 0.01, "7 Å": 0.01, "9 Å": 0.0, "12 Å": 0.0, "15 Å": 0.0}}}, "run_times": ["search of the defect's forms with the learned potential PET-MAD (275 atoms): 155 s on 16 vCPUs (Intel Xeon).", "relaxation with r²SCAN (276 atoms): 187 s on 16 vCPUs (AMD EPYC).", "single point with r²SCAN, 3 runs (275 to 276 atoms): 1,720 to 3,830 s each on 32 vCPUs (AMD EPYC, AMD EPYC 9755).", "relaxation with r²SCAN, 5 runs (275 to 276 atoms): 890 to 2,236 s each on 32 vCPUs (AMD EPYC, AMD EPYC 9755).", "relaxations with a learned potential, and not DFT (275 atoms): 11 s on one shared H100.", "single point with r²SCAN (276 atoms): 109 s on one H200.", "single point with r²SCAN (275 atoms): 1,746 s on 60 vCPUs (AMD EPYC).", "single point with HSE06, 2 runs (276 atoms): 100 to 821 s each on one H200.", "run in the DFT code that needed a larger machine (275 atoms): 3,224 s on 32 vCPUs (AMD EPYC 9755).", "single point with HSE06 (275 atoms): 3,149 s on 60 vCPUs (AMD EPYC).", "single point with LAK, 2 runs (275 to 276 atoms): 1,757 to 4,635 s each on 32 vCPUs (AMD EPYC, AMD EPYC 9755).", "single point with PBEsol, 2 runs (275 to 276 atoms): 1,761 to 6,515 s each on 32 vCPUs (AMD EPYC, Intel Xeon)."]}